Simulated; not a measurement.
{"formula": "CaLa4Ga5", "space_group": "P4/mmm", "property": "orbital make-up of the electronic states", "method": {"name": "r²SCAN, with Löwdin's projections of the states", "program": "our DFT code", "known_error": "In our tests on 61 crystals, our DFT code and VASP agreed within 0.05 eV on a centre and 1 point on a share nine times in ten, but another choice of orbitals often changes a share by 10 to 60% of itself, and typically moves a centre by 0.1 eV, or by 0.3 for an early metal's d and 0.7 for a metal's p."}, "notes": ["Our DFT code projects the states on free atoms' orbitals, made orthogonal by Löwdin's method, and our own script averages over energy, so counts and shares are approximate.", "A shell's centre is the mean energy of the middle 80% of its filled states, over all its element's atoms, and its marks are the means around their 10% and 90% points. Its count includes its share of the bonds, so a formally empty shell has one too.", "Energies are from the Fermi level, and states are counted down to −12 eV, or −17 for La 5d, Ga 4s and Ga 4p. A shell may have gaps between its marks, so its centre is a mean and needn't be a level. Weight in a distant band can pull a mark far out, and the centre too.", "Densities of states are of both spins, and are converged to about 5%, except beside narrow peaks and in dips. Those at the Fermi level are averaged over about 0.1 eV, so beside a steep edge they take in its tail.", "The rest of the states lies in shells that aren't named, such as most elements' outer s, or in no orbital, as between the atoms. Most metals' empty p shells aren't projected on, so their neighbours' counts and shares take in part of that weight.", "The empty d shell of Ca is projected on for the shares, and not for the counts.", "The d shells of Ca and La are wide enough to take in part of the neighbours' states, so their weight in the filled states and at the Fermi level can be too high.", "The f shell of La is empty in the free atom, so its count is mixed in from other states, and its weight in the filled states and at the Fermi level depends much on the projection."], "values": {"filled_shells": {"La 5d": {"electrons_per_atom": 2.2, "centre_eV": -2.0, "lower_mark_eV": -5.9, "upper_mark_eV": -0.3}, "La 4f": {"electrons_per_atom": 0.2, "centre_eV": -1.04, "lower_mark_eV": -3.7, "upper_mark_eV": -0.2}, "Ga 4s": {"electrons_per_atom": 1.3, "centre_eV": -5.91, "lower_mark_eV": -6.8, "upper_mark_eV": -4.0}, "Ga 4p": {"electrons_per_atom": 2.0, "centre_eV": -1.46, "lower_mark_eV": -3.5, "upper_mark_eV": -0.4}}, "states_at_the_fermi_level_per_eV_per_atom": 0.5, "mean_states_per_eV_per_atom_in_ranges_from_the_fermi_level": {"−1.5 to 0 eV": 0.7, "−0.3 to 0 eV": 0.59, "0 to 0.3 eV": 0.58, "0 to 1.5 eV": 0.96}, "shares_at_the_fermi_level_percent": {"La 5d": 46, "Ga 4p": 34, "Ca 3d": 7, "La 4f": 6, "Ga 4s": 4, "the rest": 3}, "states_at_the_fermi_level_per_eV_per_atom_of_its_element": {"Ca 3d": 0.35, "La 5d": 0.58, "La 4f": 0.076, "Ga 4s": 0.036, "Ga 4p": 0.34}}, "structure": {"cell": {"a": 3.744, "c": 18.815}, "sites": [["Ca", "1a", 0, 0, 0], ["La", "2g", 0, 0, 0.1941], ["La", "2g", 0, 0, 0.399], ["Ga", "1d", 0.5, 0.5, 0.5], ["Ga", "2h", 0.5, 0.5, 0.0933], ["Ga", "2h", 0.5, 0.5, 0.2987]], "relaxed_in": "r²SCAN", "starting_structure": "a calculated one from the Alexandria database"}, "ground_state": {"method": "r²SCAN", "program": "our DFT code", "energy_above_hull_meV_per_atom": 90, "magnetic_order": "none"}, "notes_on_the_results": {"notes": ["Within 1.5 eV of the Fermi level the density of states, per eV and atom and averaged over about 0.1 eV, is highest (1.51) at +0.90 eV. Within 1.5 eV of the Fermi level it is lowest (0.38) at +0.40 eV."]}, "run_times": {"this_property": ["Our DFT code, r²SCAN single point with density of states, 2 runs (10 atoms, 300 k-points, 1,296-point k-mesh for the density of states): 26 to 29 s each on 16 vCPUs (AMD EPYC).", "Of these, the runs added for the analysis of the shells (methods run: r²SCAN) used 7.7 vCPU-minutes.", "Of these, the runs added for the analysis of the Fermi level (methods run: r²SCAN) used 6.9 vCPU-minutes.", "A calculation may also rest on runs that weren't added for it."]}}